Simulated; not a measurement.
{"formula": "SrCuInP2", "space_group": "C2/m", "property": "refractive index and optical absorption", "method": {"name": "r²SCAN by independent particles, moved to HSE06's gap, without excitons, local fields, phonons or spin–orbit coupling", "program": "dft", "known_error": "In our tests on 54 crystals with direct gaps over 1.2 eV, it missed the refractive index measured below the gap by 3% on average, while Abbe numbers were about a quarter too high, and absorption near the edge was often only half the measured."}, "notes": ["The onsets share the error of HSE06's gap. In our tests on 80 compounds of Cu or Ag, HSE06 missed the measured gap by 0.35 eV on average, and was usually too narrow."], "caution": "Some of these results are doubtful; see the notes after them.", "structure": {"cell": {"a": 15.069, "b": 4.085, "c": 8.102, "beta": 103.67}, "sites": [["Sr", "4i", 0.2164, 0, 0.2324], ["Cu", "4i", 0.1216, 0, 0.5548], ["In", "4i", 0.4607, 0, 0.2651], ["P", "4i", 0.1346, 0, 0.8498], ["P", "4i", 0.3748, 0, 0.5817]], "relaxed_in": "r²SCAN", "starting_structure": "a calculated one from the Alexandria database"}, "values": {"refractive_index_at_long_wavelengths": 3.06, "electronic_permittivity": 9.37, "refractive_index_at_589_nm": 3.42, "refractive_index_at_589_nm_by_polarisation": {"at 26° from c": 3.31, "along b": 3.37, "at 39° from a": 3.56}, "birefringence_at_long_wavelengths": 0.398, "birefringence_at_589_nm": 0.257, "abbe_number": null, "onset_of_direct_absorption_at_1_per_μm_eV": 1.24, "onset_above_band_gap_eV": 0.33, "onset_of_direct_absorption_at_10_per_μm_eV": 2.46, "direct_absorption_at_589_nm_per_μm": 8.0, "efficiency_of_an_ideal_solar_cell_0.5_μm_thick_by_direct_absorption_percent": 21.7}, "ground_state": {"method": "r²SCAN", "program": "dft", "energy_above_hull_meV_per_atom": 92, "magnetic_order": "none"}, "notes_on_the_results": {"notes": ["Every transition is moved up by 0.35 eV, which makes the least direct gap 1.18 eV, as in HSE06. The band gap in HSE06 is 0.91 eV, and without phonons nothing is absorbed between the two.", "The transition across r²SCAN's least direct gap, at Γ, is allowed: its Kane energy 2|p|²/m is 1.65 eV, as a mean over polarisations.", "Some polarisation reaches 1 per μm at 1.20 eV, and at 1.69 eV all of them do, a spread of 0.49 eV. The first polarisation lies along b and the last at 14° from c, 90° apart.", "Up to 8 eV, the mean ε₂, smoothed by 0.1 eV, has a peak of 15 at 3.4 eV.", "Light of 589 nm lies above the direct gap, so the index there is the real part of a complex one, which we haven't tested and which can change fast with the wavelength. The mean index rises by 0.3231 from 656 to 486 nm, for an Abbe number of 7.5, which doesn't count, since the crystal absorbs at or near those wavelengths.", "Sunlight (AM1.5G) offers 52.1 mA/cm² above the band gap of 0.91 eV, of which a film 500 nm thick on a mirror, with no reflection at its front, absorbs 38.2 by direct transitions. With only the radiative loss of a perfect absorber with that gap, a film's efficiency would be 21.7%.", "The remaining notes are on the crystal's structure and ground state.", "At its size, the gap in r²SCAN is typically 20 to 40% too narrow, by our tests, and can be under half the real one."]}, "run_times": {"this_property": ["HSE06 single point with band energies (10 atoms, 80 k-points, bands at 5 k-points): 24 s on 16 vCPUs (AMD EPYC).", "r²SCAN single point with independent-particle optics (10 atoms, 144 k-points, 72-point k-mesh for the optics, 107 bands, k·p interpolation between the k-points): 72 s on 4 vCPUs (AMD EPYC).", "r²SCAN single point with independent-particle optics (10 atoms, 144 k-points, 1 k-point for the optics, 26 empty bands): 32 s on 4 vCPUs (AMD EPYC).", "Together these used 13 vCPU-minutes."]}}